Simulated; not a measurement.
{"formula": "CaYAl3O7", "space_group": "Cmm2", "property": "band gap", "method": {"name": "HSE06, without phonons or spin–orbit coupling, but for the values that name the coupling", "program": "dft", "known_error": "In our tests on crystals other than halides to which it gave 4 to 6 eV, HSE06 missed 14 measured band gaps by 0.4 eV on average, nearly always too narrow, and 28 edges of absorption by as much, either way."}, "notes": ["Coordinates of k are in the reciprocal axes of the conventional cell."], "structure": {"cell": {"a": 10.866, "b": 10.878, "c": 5.042}, "sites": [["Ca", "4e", 0, 0.1599, 0], ["Y", "4d", 0.3391, 0, 0.0316], ["Al", "4c", 0.25, 0.25, 0.516], ["Al", "4d", 0.146, 0, 0.4729], ["Al", "4e", 0, 0.3562, 0.5596], ["O", "2a", 0, 0, 0.3347], ["O", "2b", 0, 0.5, 0.7177], ["O", "4d", 0.1529, 0, 0.8146], ["O", "4e", 0, 0.3688, 0.2163], ["O", "8f", 0.1248, 0.2863, 0.7169], ["O", "8f", 0.2214, 0.1225, 0.3118]], "relaxed_in": "r²SCAN", "starting_structure": "a calculated one from the Alexandria database"}, "values": {"band_gap_eV": 5.94, "gap_type": "indirect", "valence_top_at": "zone-boundary point k = (0, 1, 0.5)", "conduction_bottom_at": "Γ", "least_direct_gap_eV": 6.12, "least_direct_gap_at": "Γ", "band_gap_with_spin_orbit_eV": 5.94}, "ground_state": {"method": "r²SCAN", "program": "dft", "energy_above_hull_meV_per_atom": 34, "band_gap_eV": 4.94, "magnetic_order": "none"}, "notes_on_the_results": {"notes": ["Spin–orbit coupling doesn't change the gap in r²SCAN on this structure, and so is taken not to change HSE06's."]}, "run_times": {"this_property": ["HSE06 single point (24 atoms, 16 k-points): 14 s on 16 vCPUs (AMD EPYC).", "r²SCAN+SOC single point with band energies (24 atoms, 45 k-points, with a search for the band edges over many further k-points): 55 s on 16 vCPUs (AMD EPYC).", "Together these used 18 vCPU-minutes.", "Of these, the runs added for a study of the band edges with spin–orbit coupling (methods run: r²SCAN+SOC) used 15 vCPU-minutes.", "A calculation may also rest on runs that weren't added for it."]}}